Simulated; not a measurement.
{"formula": "Cs2YbInI6", "space_group": "Fm-3m", "property": "magnetic ground state among collinear orders", "method": {"name": "r²SCAN+rVV10", "program": "dft", "known_error": "On compounds of Ce, Yb and the actinides in our tests, it told rightly whether a magnet has a net moment or is an antiferromagnet in 29 of 41, and gave moments to 30 of 43 that have no magnetic order. Its competing phases and elements may have used any of our builds. Put on one zero, their energies agreed within 0.13 meV per atom in nine of ten, but about one magnetic run in fifty ended in another state."}, "notes": ["The moments are spins alone, and a site's is that within a sphere whose radius is about 0.4 of its atom's shortest bond.", "The values with spin–orbit coupling rest on a further run, with no atom moved and the spins started along c. All the others leave it out.", "r²SCAN binds trivalent Yb too weakly, by about 0.6 eV for each Yb atom beyond its usual error, and divalent YbCl₂ by 0.4, in our tests against measurement. It also puts Yb's filled 4f levels too high, which narrows the gap of a compound of divalent Yb or closes it.", "r²SCAN+rVV10 can give a metal moments that are too large, or that the real one lacks, and can choose the wrong order."], "caution": "Some of these results are doubtful; see the notes after them.", "values": {"magnetic_order": "antiferromagnetic", "kind_of_order_is_decided_in_this_method": false, "net_moment_μB_per_formula_unit": 0.0, "site_moments_μB": {"Yb": [0.38, -0.38]}, "with_spin_orbit": {"sizes_of_spin_moments_μB": {"Yb": 0.3}}, "without_it_on_the_same_k_points": {"sizes_of_spin_moments_μB": {"Yb": 0.38}}, "list_of_orders_from_another_structure_or_filling": [{"order": "the ground state's order (spins opposed in half of the Yb–Yb pairs at 8.66 Å)", "energy_meV_per_magnetic_atom": -14.1}, {"order": "spins opposed in 2/3 of the Yb–Yb pairs at 8.66 Å", "energy_meV_per_magnetic_atom": -11.3}, {"order": "parallel spins", "energy_meV_per_magnetic_atom": 0}, {"order": "no moments", "energy_meV_per_magnetic_atom": 21}]}, "structure": {"cell": {"a": 12.261}, "sites": [["Cs", "8c", 0.25, 0.25, 0.25], ["Yb", "4a", 0, 0, 0], ["In", "4b", 0.5, 0.5, 0.5], ["I", "24e", 0.2459, 0, 0]], "relaxed_in": "r²SCAN+rVV10", "starting_structure": "a guess, made by putting other elements into another crystal's structure, and relaxing or resizing it with learned potentials"}, "ground_state": {"method": "r²SCAN+rVV10", "program": "dft", "energy_above_hull_meV_per_atom": 46}, "notes_on_the_results": {"notes": ["By their coarse meshes of k-points, the list's energies can be several meV off.", "The runs in the list of orders had another structure, spin state or filling of the orbitals than the ground state, so their energies don't measure the coupling of its spins.", "The magnetic order is undecided, since the lowest states are too close to rank with confidence. One of them has a net moment of 0.9 μB per formula unit, and the values are for another. Spins are opposed in half of the Yb–Yb pairs at 8.67 Å and in all at 12.26 Å. The spins form alternating (111) layers, 7.1 Å apart.", "This is the lowest state found from eight collinear starts. The list's distances and energies, per Yb, are from rougher runs with fewer k-points, on the structure to which parallel spins first relaxed. With the two compared states relaxed and with the full k-points, this state lies 3.8 meV per Yb below parallel spins.", "Parallel spins gain 23 meV per Yb on leaving the crystal's symmetry, under which the electrons share a degenerate level's orbitals equally. That comes from filling some of those orbitals rather than others, together with the distortion, and mostly from the filling if the atoms hardly move. The comparison of the orders allows for it.", "Spin–orbit coupling, which the search of orders leaves out, splits an f shell's levels by itself, so the real crystal may gain nothing by distorting.", "In its magnetic order, a distortion shifts atoms by up to 0.02 Å, which is averaged out in the structure that is given.", "With an open 4f shell on Yb, the crystal may really have a gap: in our tests r²SCAN left none in NaYbS₂, to which HSE06 gave 2.2 eV."]}}